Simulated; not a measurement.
{"formula": "Rh2ZnGa", "space_group": "P4/mmm", "property": "optical response and colour of a metal", "method": {"name": "r²SCAN", "program": "dft", "known_error": "In our tests on 21 metals, its reflectance near 633 nm missed the measured one by 4 percentage points in the median, but by 19 to 28 in copper, TiN and AuAl₂, and in an earlier test by 38 in VN."}, "notes": ["The spectrum is that of independent particles, without local fields or spin–orbit coupling. The free electrons' damping isn't calculated, but taken as 0.1 eV. The transitions between bands are smeared by 0.1 eV, and their lifetimes, which would smooth peaks and dips, are left out.", "A reflectance is a flat surface's at normal incidence, and the colour is that of its mirror reflection in daylight. They and ε are means over polarisations. The film is free-standing and has that mean ε, and the sunlight is AM1.5G. The sphere is far smaller than the wavelength, and a value for a range is a mean over photon energy.", "The lowest plasmon is taken as the first energy at which ε₁ rises through zero with an ε₂ under 2, or under 5 if that zero is sharp. The strongest peak of energy loss can lie far higher. Over 8 eV ε₁ often grazes zero, so the plasmon can be many eV wide, and another zero could have counted. Its energy hasn't been tested against measurement."], "values": {"unscreened_plasma_energy_of_free_electrons_eV": 6.03, "least_unscreened_plasma_energy_over_polarisations_eV": 5.98, "polarisation_of_plasmon_and_onset": "none, as they are those of the mean ε", "lowest_plasmon_eV": 19.06, "interband_onset_eV": null, "reflectance_percent": {"450 nm": 50, "550 nm": 50, "633 nm": 48, "650 nm": 49}, "permittivity_at_633_nm": {"ε1": 1.6, "ε2": 16}, "interband_ε2": {"0.5 eV": 13, "0.75 eV": 13, "1 eV": 14, "1.25 eV": 14, "1.5 eV": 15, "2 eV": 15, "3 eV": 12, "5 eV": 4.3}, "colour_CIELAB": {"L*": 76, "a*": -2, "b*": 0, "C*": 2}, "sunlight_absorbed_by_an_opaque_piece_percent": 43, "daylight_through_a_10_nm_film_percent": 26, "width_of_hyperbolic_range_eV": 0.0, "absorption_of_a_small_sphere_in_water_um2_per_um3": {"400 to 700 nm": 17, "700 to 1350 nm": 7.9}, "mean_interband_ε2_from_800_to_2500_nm": 14}, "structure": {"cell": {"a": 2.988, "c": 5.984}, "sites": [["Rh", "2g", 0, 0, 0.2552], ["Zn", "1c", 0.5, 0.5, 0], ["Ga", "1d", 0.5, 0.5, 0.5]], "relaxed_in": "r²SCAN", "starting_structure": "a calculated one from the Open Quantum Materials Database"}, "ground_state": {"method": "r²SCAN", "program": "dft", "energy_above_hull_meV_per_atom": 13, "magnetic_order": "none"}, "notes_on_the_results": {"notes": ["The free electrons' plasma energy is 6.03 eV (6.1 across c and 6.0 along c). The mean ε₁ first rises through zero at 1.58 eV, but with an ε₂ of 17 that is too damped to count as a plasmon. The lowest zero that is sharp, or has little loss, is the plasmon at 19.06 eV.", "Up to 8 eV, the mean ε₂ of the transitions between bands has local peaks of 18 at 2.3 eV and 8.8 at 6.1 eV. It is already over 1 at 0.3 eV, the lowest energy that is looked at, so no onset is given. A clear window, in which it stays under 1 just above the plasmon, is looked for only where the plasmon lies under 5 eV.", "Between 0.5 and 5 eV, a small sphere of it in water absorbs with its most prominent peak at 4.44 eV, where its cross-section for each volume is 66 μm² per μm³ and ε is −0.68 + 5.6i for the polarisation that absorbs most. The sphere's plasmon needs ε₁ near −3.5 and a small ε₂.", "From 4.44 eV to 4.63 eV, ε₁ is negative for one polarisation and positive for another, and that is the widest of several such stretches. But to count as hyperbolic it has to be larger in size than ε₂ in both, and no such range is 0.05 eV wide. Within that stretch it comes nearest at 4.52 eV, where ε is −0.41 + 5.3i across c and 0.37 + 5.0i along c.", "The remaining notes are on the crystal's structure and ground state.", "The crystal lies 13 meV per atom above another structure of this formula, one from the Materials Project in space group Fm-3m."]}, "run_times": {"this_property": ["r²SCAN single point with independent-particle optics (4 atoms, 1,000 k-points, 58 bands, k·p interpolation between the k-points): 40 s on 4 vCPUs (AMD EPYC)."]}}